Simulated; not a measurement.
{"formula": "BaEr2Te4", "space_group": "Pnma", "property": "band gap under pressure", "method": {"name": "r²SCAN+rVV10, from cells of slightly less and more volume with the shape and atoms relaxed, at 0 K", "program": "our DFT code", "known_error": "In our tests of r²SCAN on nine mostly stiff crystals without moments, the gap's dE/d ln V was on average 1.0 eV from the measured one and its dE/dP 7 meV per GPa, though a soft crystal's error per GPa can be many times that; none of those tests used our PAW files with 4f in the core."}, "notes": ["With 4f held in the core, the band edges are those of the other electrons, and the real crystal may have a 4f level between them.", "The slopes leave out spin–orbit coupling, which can change them.", "The remaining notes are on the crystal's structure and ground state.", "Er is calculated as trivalent, with its 4f electrons held in the core, so their moment and levels are left out. Its PAW file is pslibrary's, regenerated with an added f projector that was set by agreement with VASP.", "Without spin–orbit coupling, a narrow gap in r²SCAN+rVV10 of a compound of Sb, Te, Hg or Tl can be too wide as well as too narrow.", "With spin–orbit coupling a gap in r²SCAN+rVV10 is usually too narrow, so it needn't be nearer the real one than the gap without.", "The ground state's values with spin–orbit coupling are our DFT code's without it, plus the changes that VASP finds in r²SCAN, since our DFT code can't add it with our PAW files that hold 4f electrons in the core."], "caution": "The crystal's structure or ground state is in some doubt; see the notes after the results.", "structure": {"cell": {"a": 13.634, "b": 4.417, "c": 16.06}, "sites": [["Ba", "4c", 0.2381, 0.25, 0.1701], ["Er", "4c", 0.058, 0.25, 0.3905], ["Er", "4c", 0.0815, 0.25, 0.9037], ["Te", "4c", 0.091, 0.25, 0.5758], ["Te", "4c", 0.2959, 0.25, 0.8416], ["Te", "4c", 0.3736, 0.25, 0.5288], ["Te", "4c", 0.4722, 0.25, 0.2841]], "relaxed_in": "r²SCAN+rVV10", "starting_structure": "a measured one from the Crystallography Open Database"}, "values": {"gap_slope_with_pressure_meV_per_GPa": -72.6, "gap_slope_with_log_volume_eV": 3.33, "least_direct_gap_slope_with_log_volume_eV": 3.33, "hydrostatic_bulk_modulus_GPa": 45.8}, "ground_state": {"method": "r²SCAN+rVV10", "program": "our DFT code", "energy_above_hull_meV_per_atom": 0, "band_gap_eV": 1.02, "band_gap_with_spin_orbit_eV": 0.8, "magnetic_order_without_4f_moments": "none"}, "notes_on_the_results": {"notes": ["With 2% less and more volume (steps of 0.02 in ln V), and the shape and atoms relaxed, the pressure changes by +0.95 and −0.88 GPa, which is a bulk modulus of 45.8 GPa. Each 1% of volume changes a by 0.37%, b by 0.34% and c by 0.29%.", "The r²SCAN+rVV10 gap changes by −68 meV when squeezed and by +65 meV when stretched, so dE/d ln V is 3.33 eV and dE/dP is −72.6 meV per GPa.", "The gap stays direct, so the least direct gap has nearly the same slope.", "The remaining notes are on the crystal's structure and ground state.", "The ground state's band edges weren't searched for again with spin–orbit coupling, so its gap with that may be too wide."]}, "run_times": {"this_property": ["Our DFT code, r²SCAN+rVV10 relaxation in a fixed cell, 6 runs (28 atoms, 60 k-points): from 68 s (5 steps) to 2.3 min (3 steps) on 16 vCPUs (Intel Xeon), summing to 10 min.", "Our DFT code, r²SCAN+rVV10 single point with band energies, 3 runs (28 atoms, bands at 21 k-points): from 20 s (24 k-points) to 44 s (12 k-points) on 16 vCPUs (Intel Xeon), summing to 89 s.", "Together these used 3.1 vCPU-hours."]}}